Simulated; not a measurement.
{"formula": "PaO2F", "space_group": "P3m1", "property": "effective masses", "method": {"name": "r²SCAN without spin–orbit coupling or phonons, as the bare bands' conductivity masses, averaged over each edge's carriers at 300 K", "program": "The DFT code and BoltzTraP2 26.3.1"}, "notes": ["A carrier's mass is the harmonic mean over directions.", "The distance to the next band is the least at one k-point, among the states within 0.1 eV of the edge.", "In reality an actinide's 5f bands are much changed by spin–orbit coupling and by correlation, which are left out, so the figures for any edge that is made of them are only a rough guide.", "The remaining notes are on the crystal's structure and ground state.", "Few compounds of Pa have been made, so a missing competing phase is likelier than usual.", "Where empty 5f levels set the gap, that in r²SCAN can be far narrower than a hybrid functional's, and we haven't tested it against measurement.", "With spin–orbit coupling a gap in r²SCAN is usually too narrow, so it needn't be nearer the real one than the gap without."], "caution": "Some of these results are doubtful; see the notes after them.", "values": {"electron_mass_mₑ": 20, "electron_masses_by_direction_mₑ": {"in the ab plane": 18, "along c": 30}, "electron_density_of_states_mass_mₑ": 36, "effective_density_of_conduction_states_at_300_K_per_cm3": 5.5e+21, "conduction_bottom_at": "L", "distance_to_the_next_conduction_band_eV": 0.0, "hole_mass_mₑ": 1.4, "hole_masses_by_direction_mₑ": {"in the ab plane": 3.8, "along c": 0.6}, "hole_density_of_states_mass_mₑ": 2.0, "effective_density_of_valence_states_at_300_K_per_cm3": 7e+19, "valence_top_at": "Γ", "distance_to_the_next_valence_band_eV": 0.97}, "structure": {"cell": {"a": 3.981, "c": 4.171}, "sites": [["Pa", "1a", 0, 0, 0], ["O", "1a", 0, 0, 0.4972], ["O", "1b", "1/3", "2/3", 0.0662], ["F", "1c", "2/3", "1/3", 0.853]], "relaxed_in": "r²SCAN", "starting_structure": "a calculated one from the Alexandria database"}, "ground_state": {"method": "r²SCAN", "program": "dft", "energy_above_hull_meV_per_atom": 58, "magnetic_order": "none"}, "notes_on_the_results": {"notes": ["HSE06 puts the conduction bottom at A, so the electrons' masses may differ from these.", "The remaining notes are on the crystal's structure and ground state.", "Another structure of this formula, one from our own calculations in space group P2_1/m, lies 58 meV per atom below the crystal."], "on_the_method": {"known_error": "We have no test on bands as narrow as its electrons', whose masses depend strongly on the functional, and whose real carriers often hop as small polarons."}}, "run_times": {"this_property": ["r²SCAN single point with band energies, 6 runs (4 atoms, 180 k-points): from 5 s (bands at 1 k-point) to 13 s (bands at 271 k-points) on 4 vCPUs, summing to 51 s.", "BoltzTraP2, band interpolation and Boltzmann transport (4 atoms, 6 bands, 478 irreducible k-points): 16 s on 4 vCPUs (AMD EPYC).", "Together these used 4.5 vCPU-minutes."]}}